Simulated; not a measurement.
{"step": "Si3H8* → SiH3SiHSiH3* + H*", "face": "NbSi₂(10-12)", "about": "Part of a network of reactions for the thermal atomic layer deposition of NbSi2 on itself. The slab was cut from the crystal at rev-vdW-DF2's lattice (a = 4.810, c = 6.607 Å), and is 7.6 Å thick, with its lowest 52% of atoms held and Si outermost. In rev-vdW-DF2 it had the lowest surface energy, by only 1 to 3%, of 24 endings of 6 low-index faces that aren't polar, each in its smallest cell, at chemical potentials midway between those of the film's equilibria with its two neighbouring solids. In rev-vdW-DF2's tests of this slab with Cl, CO and an adatom, a finer k-mesh than the energies' moved an energy of adsorption by up to 0.006 eV (0.5%), a wider cell (where the site was the same) by 0.01 eV (1.0%), and more held layers by 0.03 eV (2.5%), where the percentages are of those energies' mean size.", "method": "Plane-wave PAW DFT in our DFT code. rev-vdW-DF2 made the structures and vibrations, from starts that learned potentials proposed, and r²SCAN+rVV10, optB88-vdW and RPBE are single points on those structures. optB88-vdW is close kin to rev-vdW-DF2, so their agreement shows little, and RPBE has no dispersion, so it binds large fragments too weakly. A star marks what is adsorbed. Each fragment is alone in its cell on a clean face, where a film that grows is crowded and rough. Energies are electronic, with no zero-point energy unless they say so. The slab is Nb27Si60, with its lowest 45 atoms held, in a cell of 1.53 nm² by 25 Å, with a dipole correction. Its k-mesh is 2×2 shifted for structures and 3×3 shifted for energies, which are extrapolated from a Gaussian smearing of 0.2 eV. Each energy had a search for lower electronic states. rev-vdW-DF2's also tested for a magnet, and the other methods have spin only where it found one. Wavenumbers are with the slab held still, so by the reduced mass the stretch of a bond to one of its atoms is too low, by up to about half where that atom is much the lighter. Reactants and products are each at their lowest found, and apart, from runs that aren't among those timed here. For a metal complex that any cycle doses, a whole silane, H2, O2, O3 and N2O, that is only among the forms in which it lands from the gas. Free molecules and solids were relaxed in rev-vdW-DF2 too, in cells and meshes of their own, and each method has one cutoff for them and the slab. Atoms count as bonded within 1.22 times the sum of their covalent radii plus 0.1 Å, and hollows of different stacking aren't told apart.", "search": "The learned potential PET-MAD began 18 scans and 40 guesses with the bonds half made, and refined the lowest, which it also tried at 24 other places. Another learned potential climbed from 32 copies of the lowest tops. DFT tried 1 of the lowest paths, and a lower one may exist. Moves between sites and conformers are taken to be faster than the step. One calculator jumped between all these structures, which is the likely cause of any warning on its trajectory's energy.", "known_errors": ["Against 15 barriers of small molecules on Ru, Rh, Ir and NiAl, derived from measurements (three are those of functionals that match molecular beams, one of them RPBE), the mean absolute error was 0.41 eV (46% of the mean size) in rev-vdW-DF2, 0.50 (55%) in r²SCAN+rVV10, 0.35 (39%) in optB88-vdW and 0.16 (18%) in RPBE. On average rev-vdW-DF2 put the 7 from the gas 0.56 eV (77%) too low, the 5 splittings on the surface 0.29 eV (31%) too low and the 3 recombinations 0.28 eV (22%) too high. In rev-vdW-DF2, 29 differences between them of over 0.2 eV (0.87 on average) were 58% off, and 86% had the right sign. So rev-vdW-DF2 missed our pass mark (0.2 eV and 25%, with differences under 50% off and 85% right in sign). RPBE met it. Trends between faces are barely tested. No measured case had a halogen, a precursor or a large ligand, or was on Mo or a silicide.", "A random 162 steps were searched again on PET-MAD alone, about three times as hard and from another seed. In rev-vdW-DF2 its top was over 0.1 eV lower (about 14% of a typical barrier) in 24, and that much higher in 11. Only 10 of the lower ones were converged saddles that lead to the products, and those were at most 0.5 eV lower.", "As a test of the program alone, VASP made r²SCAN+rVV10 single points on the same structures for 1099 steps of smaller fragments without spin. Its barriers differed from our DFT code's by a mean 0.004 eV (0.6% of their mean size), and by at most 0.03."], "outcome": "The top is a saddle that was converged on DFT's forces, with a negative curvature along its mode. DFT relaxations from its two sides gave the structures before and after it. Those could stop at 0.05 eV/Å, so either may be a shelf and no true minimum.", "top_above_the_reactants_eV": {"rev-vdW-DF2": 0.19, "r²SCAN+rVV10": 0.13, "optB88-vdW": 0.23, "RPBE": 0.2, "range": "0.10 eV, 53% of their mean size (0.10 eV without RPBE)"}, "top_above_the_free_molecule_eV": {"rev-vdW-DF2": -1.33, "r²SCAN+rVV10": -1.47, "optB88-vdW": -0.89, "RPBE": 0.04, "range": "1.51 eV, 162% of their mean size (0.58 eV without RPBE)", "signs": "differ, but only by RPBE's"}, "reaction_energy_eV": {"rev-vdW-DF2": -0.73, "r²SCAN+rVV10": -0.85, "optB88-vdW": -0.75, "RPBE": -0.91, "range": "0.18 eV, 22% of their mean size (0.12 eV without RPBE)", "signs": "agree"}, "rates": {"about": "By transition-state theory, at kT/h over the highest in free energy of the top and the two sides, with no tunnelling, diffusion or count of equivalent paths. Where two fragments meet, a constant is per site, and is to be multiplied by both coverages. The adsorbate's atoms vibrate harmonically on a rigid slab, with imaginary modes and those under 50 cm⁻¹ raised to that, which understates the entropy of what is loosely bound.", "°C": [200, 300, 400], "forward": {"rev-vdW-DF2_zero_point_change_to_the_top_eV": -0.05, "rev-vdW-DF2_prefactor_over_the_top_at_300_°C_per_s": "6.1e+12", "log10_rate_constant_per_s": {"rev-vdW-DF2": [11.2, 11.6, 11.8], "r²SCAN+rVV10": [11.9, 12.2, 12.3], "optB88-vdW": [10.9, 11.3, 11.6], "RPBE": [11.2, 11.5, 11.8], "range": [1.0, 0.9, 0.7], "range_without_RPBE": [1.0, 0.9, 0.7]}}, "backward": {"rev-vdW-DF2_zero_point_change_to_the_top_eV": -0.05, "rev-vdW-DF2_prefactor_over_the_top_at_300_°C_per_s": "1.3e+12", "log10_rate_constant_per_s": {"rev-vdW-DF2": [2.7, 4.4, 5.5], "r²SCAN+rVV10": [2.2, 3.9, 5.2], "optB88-vdW": [2.1, 3.9, 5.2], "RPBE": [0.8, 2.8, 4.2], "range": [1.9, 1.6, 1.3], "range_without_RPBE": [0.6, 0.5, 0.3]}}, "from_the_gas": {"about": "Of an ideal gas that is trapped at every collision, and then either leaves or takes this step, on 15 sites a nm².", "collisions_per_site_and_s_at_10_Pa": [8400.0, 7600.0, 7000.0], "log10_chance_per_collision": {"rev-vdW-DF2": [0.0, 0.0, 0.0], "r²SCAN+rVV10": [0.0, 0.0, 0.0], "optB88-vdW": [0.0, 0.0, 0.0], "RPBE": [-5.9, -6.0, -6.0], "range": [5.9, 6.0, 6.0], "range_without_RPBE": [0.0, 0.0, 0.0]}}}, "in_rev-vdW-DF2": {"apart": {"Si3H8*": "Si to 2 Nb and 1 Si (×2); H to 1 Nb (×4); Si to 1 Si", "H*": "H to 1 Nb and 1 Si", "SiH3SiHSiH3*": "Si to 1 Nb and 2 Si; H to 1 Nb (×3); Si to 2 Nb and 2 Si"}, "along_the_path": {"before": {"eV_against_the_top_on_the_structures_mesh": -0.07, "parting_Si5–H7_Å": 1.52, "bonded": "Si to 2 Nb and 2 Si; H to 1 Nb (×2); Si to 1 Nb and 2 Si; Si to 1 Nb and 1 Si; H to 1 Si"}, "top": {"eV_against_the_top_on_the_structures_mesh": 0.0, "parting_Si5–H7_Å": 1.58, "bonded": "Si to 2 Nb and 2 Si; H to 1 Nb (×2); Si to 1 Nb and 2 Si; Si to 1 Nb and 1 Si; H to 1 Si"}, "after": {"eV_against_the_top_on_the_structures_mesh": -0.51, "parting_Si5–H7_Å": 2.87, "bonded": "Si to 2 Nb and 1 Si; H to 1 Nb (×2); Si to 1 Nb and 2 Si; H to 1 Si (×2); Si to 1 Nb and 1 Si"}}, "at_the_top": {"bonds_to_the_slab_Å": {"Si1–Nb(s)": [2.6, 2.72], "Si1–Si(s)": [2.78, 2.92], "H2–Nb(s)": [1.91], "H3–Nb(s)": [1.87], "Si5–Si(s)": [2.43, 2.62], "Si5–Nb(s)": [2.82], "Si8–Si(s)": [2.46], "Si8–Nb(s)": [2.68], "H9–Si(s)": [1.6]}, "own_bonds_Å": {"Si1–H2": 1.68, "Si1–H3": 1.79, "Si1–H4": 1.5, "Si1–Si5": 2.51, "Si5–H6": 1.51, "Si5–H7": 1.58, "Si5–Si8": 2.58, "Si8–H9": 1.84, "Si8–H10": 1.5, "Si8–H11": 1.5}, "bader_charge_e": -1.17, "bader_charges_e": {"Si1": 1.18, "Si5": 0.98, "Si8": 1.38}, "work_function_eV": {"clean": 4.98, "with_it": 4.72}, "d_band_centre_of_the_bonded_atoms_when_clean_eV": 0.62, "largest_move_of_a_slab_atom_Å": 0.25, "wavenumbers_cm-1": "265i 86 130 143 196 223 248 267 283 302 429 449 460 476 491 534 555 609 632 668 716 784 810 870 1206 1412 1514 1613 1626 2046 2091 2092 2117", "structure_Å": "Si1 0.00 0.00 1.09; H2 1.08 -1.28 1.21; H3 -0.33 1.71 0.66; H4 0.37 0.46 2.47; Si5 -2.18 -1.19 1.42; H6 -2.90 -0.57 2.59; H7 -1.32 -2.38 2.01; Si8 -4.25 -2.73 1.46; H9 -5.77 -3.70 1.08; H10 -3.77 -3.78 2.42; H11 -5.16 -1.79 2.19; Nb(s) 0.00 1.32 -1.14; Nb(s) 1.35 -1.58 -0.67; Si(s) -2.44 0.31 -0.48; Si(s) 2.42 0.85 0.01; Nb(s) -3.24 -2.24 -0.97; Si(s) -0.85 -2.96 0.01; Si(s) -5.64 -3.34 -0.48"}}, "doubts": ["Some of these results are doubtful; see the notes after them."], "notes_on_the_results": {"doubts": ["On PET-MAD the molecule broke as it landed in 33 of 112 tries, so it probably also has a faster way to split than this one."]}, "run_times": ["a search for a fragment's poses with the learned potential PET-MAD (98 atoms): 1,390 s on 16 vCPUs (AMD EPYC).", "a search for a step's saddles with the learned potential PET-MAD (98 atoms): 2,469 s on 16 vCPUs (AMD EPYC).", "rev-vdW-DF2 search for a saddle and its ends in our DFT code, with the learned potential PET-MAD choosing the steps (98 atoms): 478 s on 16 vCPUs (AMD EPYC).", "rev-vdW-DF2 relaxation of a slab in our DFT code (87 atoms): 33 s on 16 vCPUs (AMD EPYC).", "rev-vdW-DF2 single point on a slab in our DFT code, with a search for lower electronic states, 3 runs (87 to 98 atoms): 16 to 324 s each on 16 vCPUs (AMD EPYC).", "r²SCAN+rVV10 single point on a slab in our DFT code, with a search for lower electronic states, 2 runs (87 to 98 atoms): 89 to 189 s each on 16 vCPUs (AMD EPYC).", "optB88-vdW single point on a slab in our DFT code, with a search for lower electronic states, 2 runs (87 to 98 atoms): 48 to 73 s each on 16 vCPUs (AMD EPYC).", "RPBE single point on a slab in our DFT code, with a search for lower electronic states, 2 runs (87 to 98 atoms): 24 to 45 s each on 16 vCPUs (AMD EPYC).", "searches for saddles and their ends with a learned potential, and not DFT (98 atoms): 23 s on one shared H100.", "rev-vdW-DF2 force constants of an adsorbate by finite differences in our DFT code, 2 runs (98 atoms): 570 to 623 s each on 16 vCPUs (AMD EPYC)."]}